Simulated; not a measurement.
{"series": "The ions of LaH₃₋ₙ(NHMe)ₙ, in the gas", "what_changes": "the number of H ligands that NHMe replaces, n", "about": "These values are gathered from the members' own records, and the series may have further members that aren't given here. A pair of members is compared in the methods that have both. The methods disagree on it if two put it in opposite orders, each by more than any stated margin, and it's otherwise too close to tell if one is within that margin. Signs are counted likewise. A percentage is null where the mean size is within the margin. Agreement between methods doesn't show that they're right.", "quantities": [{"quantity": "the vertical ionisation energy, in eV", "methods_and_checks": ["Single points in PySCF, in a triple-zeta basis with diffuse functions (quadruple zeta for CCSD(T)), on ωB97X-D3(BJ) structures, with a shared spin–orbit shift and, unless the value is vertical, zero-point energy. A member may never have been made. The check that follows covers only the members that are marked as within it. On 24 measured vertical ionisation energies of transition metals' compounds (d⁰ and d¹⁰ halides and oxides, metallocenes and two carbonyls), ωB97M-V is off by a mean of 0.22 eV (2.3%), which passes the limit of 5% that was set beforehand, as do its trends."], "members": [{"member": "LaH3", "ωB97M-V": 9.11, "PBE0-D3(BJ)": 8.78, "r²SCAN-D4": 8.6, "B2GP-PLYP-D3(BJ)": 8.99, "CCSD(T)": 9.01}, {"member": "LaH(NHMe)2", "ωB97M-V": 8.09, "PBE0-D3(BJ)": 7.6, "r²SCAN-D4": 7.31, "B2GP-PLYP-D3(BJ)": 8.05, "CCSD(T)": 8.08}, {"member": "La(NHMe)3", "ωB97M-V": 7.65, "PBE0-D3(BJ)": 7.0, "r²SCAN-D4": 6.65, "B2GP-PLYP-D3(BJ)": 7.61, "CCSD(T)": 7.52}], "agreement": {"margin": 0.05, "all methods": {"on_each_member's_sign": {"agree": 3, "disagree": 0}, "on_each_pair's_order": {"agree": 3, "disagree": 0}}, "PBE0-D3(BJ) against ωB97M-V": {"on_each_member's_sign": {"agree": 3, "disagree": 0}, "on_each_pair's_order": {"agree": 3, "disagree": 0}, "mean_difference": -0.49, "mean_absolute_difference_as_percent_of_the_mean_size": 5.9, "mean_absolute_difference_in_changes_between_members_as_percent_of_their_mean_size": 21.9}, "r²SCAN-D4 against ωB97M-V": {"on_each_member's_sign": {"agree": 3, "disagree": 0}, "on_each_pair's_order": {"agree": 3, "disagree": 0}, "mean_difference": -0.763, "mean_absolute_difference_as_percent_of_the_mean_size": 9.2, "mean_absolute_difference_in_changes_between_members_as_percent_of_their_mean_size": 33.6}, "B2GP-PLYP-D3(BJ) against ωB97M-V": {"on_each_member's_sign": {"agree": 3, "disagree": 0}, "on_each_pair's_order": {"agree": 3, "disagree": 0}, "mean_difference": -0.0667, "mean_absolute_difference_as_percent_of_the_mean_size": 0.8, "mean_absolute_difference_in_changes_between_members_as_percent_of_their_mean_size": 5.5}, "CCSD(T) against ωB97M-V": {"on_each_member's_sign": {"agree": 3, "disagree": 0}, "on_each_pair's_order": {"agree": 3, "disagree": 0}, "mean_difference": -0.08, "mean_absolute_difference_as_percent_of_the_mean_size": 1.0, "mean_absolute_difference_in_changes_between_members_as_percent_of_their_mean_size": 8.2}}}, {"quantity": "the adiabatic ionisation energy, in eV", "methods_and_checks": ["Single points in PySCF, in a triple-zeta basis with diffuse functions (quadruple zeta for CCSD(T)), on ωB97X-D3(BJ) structures, with a shared spin–orbit shift and, unless the value is vertical, zero-point energy. A member may never have been made. Each ion has the lowest form that any start reached. Other isomers weren't searched for, and may lie lower. The check that follows covers only the members that are marked as within it. On 23 measured adiabatic ionisation energies of transition metals' compounds (small oxides, carbonyls, Cp compounds and three monofluorides), ωB97M-V is off by a mean of 0.22 eV (2.9%), which passes the limit of 5% that was set beforehand, as do its trends."], "members": [{"member": "LaH3", "note": "LaH3⁺ has 1 new H–H contact at a bonding distance (0.77 Å). So this value isn't comparable with an intact ion's.", "ωB97M-V": 6.59, "PBE0-D3(BJ)": 6.5, "r²SCAN-D4": 6.47, "B2GP-PLYP-D3(BJ)": 6.43, "CCSD(T)": 6.52}, {"member": "LaH(NHMe)2", "note": "LaH(NHMe)2⁺ has 1 new N–H contact at a bonding distance (1.02 Å). So this value isn't comparable with an intact ion's.", "ωB97M-V": 6.02, "PBE0-D3(BJ)": 5.86, "r²SCAN-D4": 5.85, "B2GP-PLYP-D3(BJ)": 5.87, "CCSD(T)": 5.95}, {"member": "La(NHMe)3", "ωB97M-V": 6.93, "PBE0-D3(BJ)": 6.79, "r²SCAN-D4": 6.67, "B2GP-PLYP-D3(BJ)": 6.92, "CCSD(T)": 6.98}], "agreement": {"margin": 0.05, "all methods": {"on_each_member's_sign": {"agree": 3, "disagree": 0}, "on_each_pair's_order": {"agree": 3, "disagree": 0}}, "PBE0-D3(BJ) against ωB97M-V": {"on_each_member's_sign": {"agree": 3, "disagree": 0}, "on_each_pair's_order": {"agree": 3, "disagree": 0}, "mean_difference": -0.13, "mean_absolute_difference_as_percent_of_the_mean_size": 2.0, "mean_absolute_difference_in_changes_between_members_as_percent_of_their_mean_size": 7.7}, "r²SCAN-D4 against ωB97M-V": {"on_each_member's_sign": {"agree": 3, "disagree": 0}, "on_each_pair's_order": {"agree": 3, "disagree": 0}, "mean_difference": -0.183, "mean_absolute_difference_as_percent_of_the_mean_size": 2.8, "mean_absolute_difference_in_changes_between_members_as_percent_of_their_mean_size": 15.4}, "B2GP-PLYP-D3(BJ) against ωB97M-V": {"on_each_member's_sign": {"agree": 3, "disagree": 0}, "on_each_pair's_order": {"agree": 3, "disagree": 0}, "mean_difference": -0.107, "mean_absolute_difference_as_percent_of_the_mean_size": 1.6, "mean_absolute_difference_in_changes_between_members_as_percent_of_their_mean_size": 16.5}, "CCSD(T) against ωB97M-V": {"on_each_member's_sign": {"agree": 3, "disagree": 0}, "on_each_pair's_order": {"agree": 3, "disagree": 0}, "mean_difference": -0.03, "mean_absolute_difference_as_percent_of_the_mean_size": 1.0, "mean_absolute_difference_in_changes_between_members_as_percent_of_their_mean_size": 13.2}}}, {"quantity": "the adiabatic electron affinity, in eV", "methods_and_checks": ["Single points in PySCF, in a triple-zeta basis with diffuse functions (quadruple zeta for CCSD(T)), on ωB97X-D3(BJ) structures, with a shared spin–orbit shift and, unless the value is vertical, zero-point energy. A member may never have been made. Each ion has the lowest form that any start reached. Other isomers weren't searched for, and may lie lower. The check that follows covers only the members that are marked as within it. On 36 measured adiabatic electron affinities of transition metals' compounds (mostly oxides and carbonyls, with only two halides), ωB97M-V is off by a mean of 0.20 eV (9.8%), which passes the limit of 12% that was set beforehand, as do its trends."], "members": [{"member": "LaH3", "ωB97M-V": 0.72, "PBE0-D3(BJ)": 0.86, "r²SCAN-D4": 0.91, "B2GP-PLYP-D3(BJ)": 0.81, "CCSD(T)": 0.85}, {"member": "LaH(NHMe)2", "ωB97M-V": 0.25, "PBE0-D3(BJ)": 0.4, "r²SCAN-D4": 0.43, "B2GP-PLYP-D3(BJ)": 0.37, "CCSD(T)": 0.42}, {"member": "La(NHMe)3", "ωB97M-V": 0.07, "PBE0-D3(BJ)": 0.23, "r²SCAN-D4": 0.25, "B2GP-PLYP-D3(BJ)": 0.19, "CCSD(T)": 0.25}], "agreement": {"margin": 0.05, "all methods": {"on_each_member's_sign": {"agree": 3, "disagree": 0}, "on_each_pair's_order": {"agree": 3, "disagree": 0}}, "PBE0-D3(BJ) against ωB97M-V": {"on_each_member's_sign": {"agree": 3, "disagree": 0}, "on_each_pair's_order": {"agree": 3, "disagree": 0}, "mean_difference": 0.15, "mean_absolute_difference_as_percent_of_the_mean_size": 43.3, "mean_absolute_difference_in_changes_between_members_as_percent_of_their_mean_size": 3.1}, "r²SCAN-D4 against ωB97M-V": {"on_each_member's_sign": {"agree": 3, "disagree": 0}, "on_each_pair's_order": {"agree": 3, "disagree": 0}, "mean_difference": 0.183, "mean_absolute_difference_as_percent_of_the_mean_size": 52.9, "mean_absolute_difference_in_changes_between_members_as_percent_of_their_mean_size": 1.5}, "B2GP-PLYP-D3(BJ) against ωB97M-V": {"on_each_member's_sign": {"agree": 3, "disagree": 0}, "on_each_pair's_order": {"agree": 3, "disagree": 0}, "mean_difference": 0.11, "mean_absolute_difference_as_percent_of_the_mean_size": 31.7, "mean_absolute_difference_in_changes_between_members_as_percent_of_their_mean_size": 4.6}, "CCSD(T) against ωB97M-V": {"on_each_member's_sign": {"agree": 3, "disagree": 0}, "on_each_pair's_order": {"agree": 3, "disagree": 0}, "mean_difference": 0.16, "mean_absolute_difference_as_percent_of_the_mean_size": 46.2, "mean_absolute_difference_in_changes_between_members_as_percent_of_their_mean_size": 7.7}}}, {"quantity": "the peak of the total cross section for ionisation by electrons, in Å²", "methods_and_checks": ["The binary-encounter-Bethe (BEB) model, on PySCF's Hartree–Fock orbitals with its threshold moved to DFT's ionisation energy, or on G₀W₀'s levels from ωB97X-D3(BJ). Both have core potentials beyond Ne. On 1 measured peak cross section of a transition metal's compound, BEB on Hartree–Fock's levels is off by 0.30 Å² (2.0%), but that is too few to judge."], "members": [{"member": "LaH3", "BEB on Hartree–Fock's levels": 8.28, "BEB on G₀W₀'s levels": 8.7}, {"member": "LaH(NHMe)2", "BEB on Hartree–Fock's levels": 17.0, "BEB on G₀W₀'s levels": 19.2}, {"member": "La(NHMe)3", "BEB on Hartree–Fock's levels": 21.7, "BEB on G₀W₀'s levels": 24.9}], "agreement": {"BEB on G₀W₀'s levels against BEB on Hartree–Fock's levels": {"on_each_member's_sign": {"agree": 3, "disagree": 0}, "on_each_pair's_order": {"agree": 3, "disagree": 0}, "mean_difference": 1.94, "mean_absolute_difference_as_percent_of_the_mean_size": 12.4, "mean_absolute_difference_in_changes_between_members_as_percent_of_their_mean_size": 20.7}}}, {"quantity": "the mean static electronic polarisability, in Å³", "methods_and_checks": ["ωB97M-V without its VV10 term, in PySCF, with all electrons in x2c-TZVPPall and diffuse functions. The polarisability is the electronic part alone, from the dipole in small static fields. The check that follows covers only the members that are marked as within it. On 16 measured polarisabilities (of hydrides, halides, three metallocenes and OsO4), ωB97M-V is off by a mean of 0.31 Å³ (3.6%), which passes the limit of 6% that was set beforehand, as do its trends."], "members": [{"member": "LaH3", "ωB97M-V": 9.23}, {"member": "LaH(NHMe)2", "ωB97M-V": 14.8}, {"member": "La(NHMe)3", "ωB97M-V": 17.2}]}]}